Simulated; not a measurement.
{"formula": "GaP", "space_group": "F-43m", "property": "a dopant's or impurity's charge states, levels and formation energy", "of": {"defect": "Ag on Ga's site"}, "series": ["Guests on Ga's site in GaP (F-43m)", "Ag on Ga's site in different crystals"], "results": {"r²SCAN": {"method": {"name": "r²SCAN supercell at one k-point, searched from several starting structures in PBEsol, corrected for its size, and set against HSE06's band edges, with the energies of the states that are stable or nearly so from a larger supercell of 128 atoms", "program": "VASP 6.6.1 for the supercells and the alignment of the band edges, and our DFT code for the host's permittivities, gap in HSE06 and competing phases, with our own scripts for the search, the relaxations and the size correction", "known_error": "As it's run here, against 33 measured levels of 4d and 5d metals on a site (21 in Si or Ge), this method was 0.18 eV off on average, or 14% of the gap (35% at worst), and mostly too high, where guessing mid-gap is 26% off. Any that it didn't find in the gap (5) count as at its edge. That passed our mark. The tests of the method as it's run here weren't blind: the calculation, and our rules for which values count, were refined after results on those cases had been seen, though nothing was fitted to them. Localised holes have come out as much as 0.8 eV too deep, which for Zn in Ga₂O₃ was 108% of the measured depth. Formation energies were checked only for 8 interstitial 3d metals in Si, and were 0.43 eV (16%) from measured ones on average, and mostly too low.", "formation_energies": "They are VASP's, all shifted by under 0.01 eV, which is our DFT code's difference from it on single points at a charge of −2, each with its own elements. That is because VASP's PAW files here are lighter."}, "values": {"host_band_gap_in_HSE06_eV": 2.26, "stable_charges": [0, -1, -2], "further_charges_may_be_stable": true, "transition_levels": [{"charges": "0/-1", "above_valence_band_eV": null, "below_conduction_band_eV": null}, {"charges": "-1/-2", "rests_on": "the carrier's orbital in the distorted cell without it, which avoids self-interaction", "above_valence_band_eV": 1.14, "below_conduction_band_eV": 1.12, "kind": "hole localised at the defect"}], "formation_energy_with_fermi_level_at_valence_band_top_eV": {"0": 2.25, "-1": 2.57, "-2": 3.71}, "formation_energy_with_fermi_level_in_mid_gap_eV": 1.44, "growth_for_these_energies": {"favours_the_defect": "most", "chemical_potentials_from_elements_at_0_K_eV": {"Ag": 0.0, "Ga": -0.97}, "in_equilibrium_with": ["elemental Ag", "solid Ag₃P₁₁ from the Materials Project"]}, "unpaired_electrons": {"0": 2, "-1": 1, "-2": 0}}, "bader_charges": {"method": "Bader's partition of r²SCAN's density in our DFT code, on VASP's structures and spins, in units of e. They are usually much smaller than formal charges.", "by_the_cell's_charge": {"0": {"guest": 0.17, "atom_that_it_replaces": 0.92, "nearest_neighbours": [{"element": "P", "count": 4, "mean_charge": -0.77, "in_the_perfect_crystal": -0.92}]}, "−2": {"guest": 0.09, "atom_that_it_replaces": 0.92, "nearest_neighbours": [{"element": "P", "count": 4, "mean_charge": -0.87, "in_the_perfect_crystal": -0.92}]}}}, "second_code": {"method": "Our DFT code repeated the stable states in r²SCAN as single points on VASP's structures and spins, with its own PAW files and its own energies of the elements. It then searched each for a lower electronic state, with the spin free and the atoms held. The structures, the band edges, any change in a larger supercell and any hydrogen-like estimate are taken from the first calculation, so those aren't checked. For a localised carrier only the closed shell at its structure was repeated, since its energy is taken from that.", "levels_above_valence_band": {"(−1/−2)": {"VASP_eV": 1.14, "dft_eV": 1.13, "difference_as_percent_of_the_gap": -0.7}}, "formation_energy_from_the_elements_in_mid_gap": {"VASP_eV": 2.41, "dft_eV": 2.41, "difference_as_percent": 0.1}, "search_by_charge": {"0": "It found no state more than 0.05 eV lower.", "−2": "It found no state more than 0.05 eV lower."}}}, "HSE06": {"method": {"name": "HSE06 supercell at one k-point, with the atoms relaxed from where r²SCAN left them after a search in PBEsol, and from its own state with a further hole, and corrected for its size, with r²SCAN's changes of energy in a larger supercell of 128 atoms", "program": "Our DFT code, after the semilocal runs in VASP 6.6.1, with our own scripts for the search, the relaxations and the size correction", "known_error": "As it's run here, against 33 measured levels of 4d and 5d metals on a site (21 in Si or Ge), this method was 0.12 eV off on average, or 10% of the gap (32% at worst), and mostly too high, where guessing mid-gap is 26% off. Any that it didn't find in the gap (6) count as at its edge. That passed our mark. The tests of the method as it's run here weren't blind: the calculation, and our rules for which values count, were refined after results on those cases had been seen, though nothing was fitted to them. It usually binds a localised hole less deeply than the study in r²SCAN does."}, "values": {"host_band_gap_eV": 2.26, "stable_charges": null, "transition_levels": [{"charges": "+1/0", "above_valence_band_eV": null, "below_conduction_band_eV": null}, {"charges": "0/-1", "above_valence_band_eV": 0.51, "below_conduction_band_eV": 1.75}, {"charges": "-1/-2", "above_valence_band_eV": 0.98, "below_conduction_band_eV": 1.28}], "capture_of_a_carrier": {"charge_before": -1, "captures": "electron", "zero_phonon_line_eV": 1.28, "relaxation_energy_eV": 0.15, "mean_phonon_energy_meV": 32, "huang_rhys_factor": 4.8, "classical_barrier_to_nonradiative_capture_eV": 2.07, "emission_peak_if_radiative_eV": 1.13, "emission_width_at_300_K_eV": 0.22}}}, "DD-RSH-CAM": {"method": {"name": "DD-RSH-CAM supercell at one k-point, with the atoms relaxed from where r²SCAN left them after a search in PBEsol, and from its own state with a further hole, and corrected for its size, with r²SCAN's changes of energy in a larger supercell of 128 atoms", "program": "Our DFT code, after the semilocal runs in VASP 6.6.1, with our own scripts for the search, the relaxations and the size correction", "known_error": "As it's run here, against 31 measured levels of 4d and 5d metals on a site (21 in Si or Ge), this method was 0.17 eV off on average, or 13% of the gap (32% at worst), and mostly too high, where guessing mid-gap is 25% off. Any that it didn't find in the gap (6) count as at its edge. That passed our mark. It gave no value for 2 more. The tests of the method as it's run here weren't blind: the calculation, and our rules for which values count, were refined after results on those cases had been seen, though nothing was fitted to them. Localised holes have come out over 1 eV too deep, which for Li in MgO is over 150% of the measured depth."}, "values": {"host_band_gap_eV": 2.31, "stable_charges": [0, -1, -2], "further_charges_may_be_stable": true, "transition_levels": [{"charges": "0/-1", "above_valence_band_eV": 0.6, "below_conduction_band_eV": 1.72}, {"charges": "-1/-2", "above_valence_band_eV": 1.05, "below_conduction_band_eV": 1.26}], "capture_of_a_carrier": {"charge_before": -1, "captures": "electron", "zero_phonon_line_eV": 1.26, "relaxation_energy_eV": 0.16, "mean_phonon_energy_meV": 31, "huang_rhys_factor": 5.2, "classical_barrier_to_nonradiative_capture_eV": 1.86, "emission_peak_if_radiative_eV": 1.1, "emission_width_at_300_K_eV": 0.23}}}}, "agreement": "The functionals r²SCAN and DD-RSH-CAM agree that this defect can turn negative (an acceptor level), and that it is stable at a charge of 0, −1 and −2. A level counts here however deep it is, and needn't dope the crystal. Further charges may be stable in each. The defect has no settled list of charges in HSE06. Of the levels that can be compared, (−1/−2) differs most: r²SCAN, HSE06 and DD-RSH-CAM put it 50%, 43% and 45% of the way up their gaps, and differ by 7% of the gap. Levels that aren't settled in r²SCAN and HSE06 are left out of this comparison, and may differ more. These results aren't independent: the hybrids start from r²SCAN's structures and spins, from each other's, or from their own with a further hole, and try no other charge, and r²SCAN takes HSE06's band edges. At a charge of +1 their spins differ, with a net moment of 1 μB in HSE06 and 3 μB in DD-RSH-CAM.", "formation_energy_from_the_elements_in_mid_gap": {"about": "The guest comes from its element at 0 K, and any atom that it replaces returns to its own, so no compound limits their chemical potentials. The Fermi level is in the middle of HSE06's gap, and each method has its own lowest charge there. The elements have r²SCAN's structures and magnetic orders in each method, but for weak moments and moves worth under 0.05 eV, and any change that r²SCAN found in a larger supercell is added in each, unless the notes on HSE06 say otherwise. Unless it's noted otherwise, the r²SCAN and rev-vdW-DF2 values are VASP's, shifted by our DFT code's difference from it on single points in r²SCAN. The HSE06 value comes from the same code and supercells as its levels, with no dispersion forces. The rev-vdW-DF2 value comes from single points in VASP on r²SCAN's structures and spins, at each charge within 0.5 eV of the lowest in r²SCAN. HSE06's and rev-vdW-DF2's formation energies haven't been checked against measurements.", "r²SCAN": {"program": "VASP, shifted towards our DFT code", "charge": -1, "energy_eV": 2.41}, "HSE06": {"no_value": "It isn't settled in this method."}, "rev-vdW-DF2": {"no_value": "In r²SCAN the state in mid-gap has a localised carrier that this functional isn't expected to hold, so it wasn't run."}}, "explaining_quantities": {"about": "These are for the first supercell, and the charges that came out stable, except those whose energy is only an estimate. Each functional relaxes from the last one's structure, and stops once it's predicted to gain under 8 meV more (16 in r²SCAN, after its first step), so distances may be a few hundredths of an Å off its own minimum, or still the last one's. One k-point can split bonds that should be equal, by as much as 6% for a soft centre in a narrow gap, and so a splitting of that size doesn't show a real distortion. A guest's move off its site may be false too. Orbitals are Kohn–Sham ones at the supercell's one k-point, which misses the band edges, and count from that functional's own valence-band top with no correction for the cell's charge, so they aren't transition levels. The nearest atoms needn't all be bonded.", "host_band_edges_on_r²SCAN's_structure_with_the_mean_potentials_aligned": {"r²SCAN": {"valence_band_top_eV": 0.0, "conduction_band_bottom_eV": 1.85}, "HSE06": {"valence_band_top_eV": -0.25, "conduction_band_bottom_eV": 2.01}}, "host_static_permittivity_in_r²SCAN_principal_values": [11.4, 11.4, 11.4], "r²SCAN": {"moments_and_shares": "within VASP's atomic spheres", "nearest_atoms_of_the_replaced_atom_Å": {"P": [2.36, 2.36, 2.36, 2.36]}, "by_charge": {"0": {"nearest_atoms_Å": {"P": [2.41, 2.42, 2.47, 2.47]}, "guest_off_its_site_Å": 0.05, "largest_move_of_a_host_atom_Å": 0.11, "the_cell's_moment_μB": 2, "moment_on_the_guest_μB": 0.23, "highest_filled_orbital": {"eV": 0.1, "percent_on_the_guest": 11}, "lowest_empty_orbital": {"eV": 0.25, "percent_on_the_guest": 25}}, "-1": {"nearest_atoms_Å": {"P": [2.4, 2.41, 2.43, 2.44]}, "guest_off_its_site_Å": 0.03, "largest_move_of_a_host_atom_Å": 0.07, "percent_of_the_trapped_carrier_on_the_guest": 26}, "-2": {"nearest_atoms_Å": {"P": [2.39, 2.4, 2.43, 2.43]}, "guest_off_its_site_Å": 0.03, "largest_move_of_a_host_atom_Å": 0.06, "the_cell's_moment_μB": 0, "highest_filled_orbital": {"eV": 0.64, "percent_on_the_guest": 25}, "lowest_empty_orbital": {"eV": 2.31, "percent_on_the_guest": 1}}}}, "HSE06": {"moments_and_shares": "Hirshfeld's and Voronoi's, in our DFT code", "nearest_atoms_of_the_replaced_atom_Å": {"P": [2.36, 2.36, 2.36, 2.36]}, "by_charge": {"+1": {"is_settled": false, "nearest_atoms_Å": {"P": [2.41, 2.42, 2.47, 2.47]}, "guest_off_its_site_Å": 0.04, "largest_move_of_a_host_atom_Å": 0.1, "the_cell's_moment_μB": 1, "moment_on_the_guest_μB": 0.22, "highest_filled_orbital": {"eV": -0.26, "percent_on_the_guest": 13}, "lowest_empty_orbital": {"eV": 0.34, "percent_on_the_guest": 8}}, "0": {"is_settled": false, "nearest_atoms_Å": {"P": [2.41, 2.42, 2.48, 2.48]}, "guest_off_its_site_Å": 0.06, "largest_move_of_a_host_atom_Å": 0.11, "the_cell's_moment_μB": 2, "moment_on_the_guest_μB": 0.32, "highest_filled_orbital": {"eV": -0.01, "percent_on_the_guest": 5}, "lowest_empty_orbital": {"eV": 0.59, "percent_on_the_guest": 17}}, "-1": {"is_settled": false, "no_atom_moved_in_this_functional": true, "nearest_atoms_Å": {"P": [2.4, 2.41, 2.43, 2.44]}, "guest_off_its_site_Å": 0.03, "largest_move_of_a_host_atom_Å": 0.07, "the_cell's_moment_μB": 1, "moment_on_the_guest_μB": 0.17, "highest_filled_orbital": {"eV": 0.15, "percent_on_the_guest": 9}, "lowest_empty_orbital": {"eV": 0.95, "percent_on_the_guest": 16}}, "-2": {"is_settled": false, "nearest_atoms_Å": {"P": [2.39, 2.4, 2.42, 2.42]}, "guest_off_its_site_Å": 0.04, "largest_move_of_a_host_atom_Å": 0.06, "the_cell's_moment_μB": 0, "highest_filled_orbital": {"eV": 0.5, "percent_on_the_guest": 15}, "lowest_empty_orbital": {"eV": 2.75, "percent_on_the_guest": 0}}}}, "DD-RSH-CAM": {"moments_and_shares": "Hirshfeld's and Voronoi's, in our DFT code", "nearest_atoms_of_the_replaced_atom_Å": {"P": [2.36, 2.36, 2.36, 2.36]}, "by_charge": {"0": {"nearest_atoms_Å": {"P": [2.41, 2.42, 2.48, 2.48]}, "guest_off_its_site_Å": 0.05, "largest_move_of_a_host_atom_Å": 0.11, "the_cell's_moment_μB": 2, "moment_on_the_guest_μB": 0.3, "highest_filled_orbital": {"eV": 0.0, "percent_on_the_guest": 5}, "lowest_empty_orbital": {"eV": 0.74, "percent_on_the_guest": 15}}, "-1": {"nearest_atoms_Å": {"P": [2.41, 2.41, 2.44, 2.44]}, "guest_off_its_site_Å": 0.02, "largest_move_of_a_host_atom_Å": 0.09, "the_cell's_moment_μB": 1, "moment_on_the_guest_μB": 0.16, "highest_filled_orbital": {"eV": 0.16, "percent_on_the_guest": 15}, "lowest_empty_orbital": {"eV": 1.1, "percent_on_the_guest": 15}}, "-2": {"nearest_atoms_Å": {"P": [2.39, 2.4, 2.42, 2.42]}, "guest_off_its_site_Å": 0.04, "largest_move_of_a_host_atom_Å": 0.06, "the_cell's_moment_μB": 0, "highest_filled_orbital": {"eV": 0.51, "percent_on_the_guest": 14}, "lowest_empty_orbital": {"eV": 2.81, "percent_on_the_guest": 0}}}}}, "structure": {"host": {"relaxed_in": "r²SCAN", "relaxed_by": "our DFT code", "cell": {"a": 5.452}, "sites": [["Ga", "4a", 0, 0, 0], ["P", "4c", 0.25, 0.25, 0.25]], "starting_structure": "a measured one from the Crystallography Open Database"}, "defect_in_r²SCAN": {"supercell_vectors_Å": [[-8.178, 0.0, 8.178], [0.0, 8.178, 8.178], [-8.178, 8.178, 0.0]], "the_16_nearest_atoms_from_the_guest_by_charge_Å": {"0": [["P", -1.43, 1.31, -1.44], ["P", 1.44, 1.31, 1.44], ["P", -1.4, -1.46, 1.42], ["P", 1.41, -1.46, -1.4], ["Ga", -2.72, 2.66, -0.02], ["Ga", -0.02, 2.66, -2.73], ["Ga", 2.72, 2.66, 0.01], ["Ga", 0.01, 2.66, 2.73], ["Ga", -2.73, -0.03, 2.73], ["Ga", 2.73, -0.03, -2.74], ["Ga", -2.75, -0.04, -2.75], ["Ga", -2.73, -2.77, -0.01], ["Ga", -0.01, -2.77, -2.73], ["Ga", 2.74, -2.77, 0.01], ["Ga", 2.76, -0.05, 2.76], ["Ga", 0.01, -2.77, 2.74]], "-1": [["P", -1.39, 1.37, -1.41], ["P", 1.4, 1.37, 1.4], ["P", -1.37, -1.47, 1.37], ["P", 1.38, -1.47, -1.38], ["Ga", -2.69, -0.03, 2.7], ["Ga", -2.7, 2.7, -0.04], ["Ga", 2.7, -0.03, -2.7], ["Ga", 0.05, 2.7, 2.71], ["Ga", -0.03, 2.7, -2.72], ["Ga", 2.72, 2.7, 0.04], ["Ga", -2.71, 0.02, -2.72], ["Ga", 2.72, 0.02, 2.71], ["Ga", -2.72, -2.76, 0.0], ["Ga", 0.0, -2.76, 2.72], ["Ga", 2.73, -2.76, -0.01], ["Ga", 0.01, -2.76, -2.73]], "-2": [["P", -1.39, 1.36, -1.39], ["P", 1.4, 1.36, 1.4], ["P", 1.4, -1.42, -1.39], ["P", -1.39, -1.42, 1.4], ["Ga", -0.04, 2.68, -2.71], ["Ga", -2.71, 2.68, -0.04], ["Ga", 0.04, 2.68, 2.72], ["Ga", 2.72, 2.68, 0.04], ["Ga", -2.71, 0.01, -2.71], ["Ga", 2.71, 0.01, 2.71], ["Ga", -2.72, -0.07, 2.72], ["Ga", 2.72, -0.07, -2.72], ["Ga", 0.05, -2.74, -2.71], ["Ga", -2.71, -2.74, 0.05], ["Ga", 2.71, -2.74, -0.05], ["Ga", -0.05, -2.74, 2.71]]}}}, "notes": {"on all the methods": ["Charges from +2 to −4 were calculated, in a supercell of 54 atoms whose images lie 11.6 Å apart. There, at one mean-value k-point, away from Γ, VASP relaxed 49 defect structures with PBEsol, and then, with r²SCAN, the best at each charge that the defect held. A relaxation stops, often at its first step in the second functional, once it is predicted to gain under 4 meV more in the first or 8 meV in the second (16 after its first step), and that gain is counted. One that runs out of steps may have up to 50 meV left. The size correction (after Kumagai and Oba) uses a static permittivity of 11.4. Of the structures in PBEsol, 28 began from random distortions, at charges of +2, +1, 0, −1 and −2. Where PBEsol left other forms near the best there, the lowest few were relaxed in r²SCAN too. That stage found no clearly lower state that is counted.", "Only the nearest neighbours are listed, so longer bonds may be left out.", "Every value leaves out spin–orbit coupling, which in r²SCAN narrows the host's gap by 0.03 eV (1%).", "The host was relaxed with its symmetry kept. On a coarser k-mesh that both codes took, VASP's gap with the supercell's PAW files differs from our DFT code's in HSE06 by +0.000 eV (+0.0%), and in DD-RSH-CAM by +0.011 eV (+0.5%).", "DD-RSH-CAM's share of exact exchange comes from the electronic permittivity in r²SCAN, and wasn't made self-consistent. Fitted to the screening in the random-phase approximation on r²SCAN's bands, its inverse range is 1.25 Å⁻¹.", "The search can still miss a lower structure. In 91 settled defects of a random sample, twelve further random starting structures at each charge that they held lowered the least energy at some Fermi level by over 0.1 eV in 11, in r²SCAN's first supercell. The median of those falls was 0.4 eV (17% of the gap), and the largest 1.9 eV. Counting unstable charges too, 27 of 424 states fell by over 0.1 eV. This record's values include no such further random structures.", "To scale any error here, 0.1 eV is 4.4% of this crystal's gap in HSE06. The tests and other runs of ours that the methods' notes cite mostly used earlier builds of the programs."], "on r²SCAN": ["Aligned by the mean electrostatic potential, HSE06's valence-band top lies 0.25 eV below r²SCAN's, and its conduction-band bottom 0.16 eV above r²SCAN's, whose gap is 1.85 eV with the supercell's settings. Unless it is said below, a deep level stays put while those edges move, so its depth changes by that edge's shift.", "With r²SCAN, VASP also relaxed the states that are stable or nearly so in a larger supercell, of 128 atoms whose images lie 15.4 Å apart, and corrected them likewise. That changed their energies by +0.01 eV at +2, +0.08 eV at 0, +0.08 eV at −1, +0.10 eV at −1 with the hole trapped and −0.04 eV at −2. The results include those changes, while the structures are the first cell's. Any other charge takes the change of the nearest one that was repeated without a trapped carrier. Counting from the valence-band top, the first cell alone gave (0/−1) unsettled at 0.30 eV; (−1/−2) at 1.28 eV. A still larger cell might move (−1/−2) by up to as much again, either way.", "The level (0/−1) isn't settled, since if the localised hole comes out too deep, it comes out too near the valence band. The crossing (0/−2) doesn't depend on that, and lies 0.73 eV above the valence-band top. At the level (−1/−2) the hole is localised on and around one Ag (one with 4 P neighbours). Its energy is taken from the orbital that it empties, in the distorted cell with that orbital filled, since r²SCAN would spread it out, and moves with the valence-band top from r²SCAN to HSE06. At a charge of 0 the hole has a wide orbital made of the band's own states, so that hole's energy is counted from the valence-band top, and moves with it from r²SCAN to HSE06.", "At a charge of −2, it has 4 P at 2.39 to 2.43 Å, where Ga had 4 P at 2.36 Å. At a charge of 0, with two unpaired electrons and 60% of the atoms' spin on one Ag and three P, it has 4 P at 2.41 to 2.47 Å, where Ga had 4 P at 2.36 Å. At a charge of −1 the defect has the localised hole. 26% of its orbital is on one Ag, with 41% in all on three P, up to 5.9 Å away. The Ag's 4 bonds to P, of 2.39 to 2.43 Å, lengthen by 0.01 Å.", "The following capture's numbers are only for information, and aren't settled, since the carrier is loosely trapped, and in an earlier test in GaN such a one's emission came out 0.8 eV too low, or 23% of its gap. At a charge of −1 the defect can capture an electron from the conduction-band bottom, which frees 1.12 eV. The atoms then move, by 1.2 amu^½ Å in mass-weighted distance, and give 0.14 eV to phonons, so the emission peaks at 0.97 eV. That relaxation includes its change of +0.01 eV from the first supercell to the larger one in r²SCAN, since that cell changed the two charges' energies unequally. Of the first supercell's 0.13 eV, 0.04 eV is the correction for the cell's size, mostly for the ions' polarisation beyond it. The motion and its forces are only those within the cell. By the forces that set off that motion, the phonons' mean energy is 31 meV, and so the Huang–Rhys factor is 4.7. That makes the band 0.16 eV wide at half its height in the cold, and 0.21 eV at 300 K. The two states' parabolas cross 1.6 eV up, which is the classical barrier to capture without light. Any error in HSE06's gap passes into these energies.", "Where Ag has a partly filled d or f shell, its levels are less sure, since r²SCAN misplaces such a shell.", "These further numbers aren't settled. A state at a charge of +1 isn't counted, since this method can't put a further, loosely held hole on the same footing as the trapped first one. If it is counted, then by r²SCAN's own states, at +2, +1, 0, −1 and −2, without the trapped one, (+1/0) lies 0.07 eV above the valence-band top. A carrier in a wide orbital is counted from its band edge there, and moves with it from r²SCAN to HSE06. The energy of so spread a hole depends on the cell. At its one k-point, the perfect crystal's highest filled level lies 0.12 eV below the valence-band top.", "These numbers aren't settled, and are only for information. With the Fermi level at the valence-band top, the formation energy came out at 2.37 eV at a charge of +2. Counted from the valence-band top, the runs put the level (0/−1) at 0.32 eV.", "With the Fermi level less than 0.41 eV below the conduction-band bottom its energy is below zero, so it would form until it had pushed the Fermi level back.", "In GaN, two holes that spread as far over their neighbours as this one still came out about 0.2 eV too deep, or 6% of its gap, in the larger supercell.", "The chemical potentials rest on energies at 0 K in r²SCAN, by our DFT code, of the elements, the host and any competing phases, each relaxed within its symmetry and searched for lower magnetic states in small cells. Those phases were picked from lists of known and predicted crystals by earlier calculations and learned potentials' estimates, so one may have been missed. Unmeasured cells that seem to be only the host with a little of the guest weren't counted."], "on HSE06": ["Our DFT code then relaxed the perfect cell and seven of the defect's structures in HSE06, on the same lattice. The perfect cell's atoms hardly moved. The valence-band top is the perfect cell's highest level, moved by HSE06's step from its k-point to the true top, and the gap of 2.3 eV is HSE06's by our DFT code.", "A carrier is widely spread in the hybrid. In so small a cell such a hole's exchange with itself and the size correction tend to make its level too deep, and it may really be shallow. The levels beside a charge of +1 aren't settled.", "At each structure's end our DFT code searched for a lower electronic state, with the net spin free. The atoms were held in that search, so it can miss a state that is lower only once they have moved. For the states that count it found none more than 0.03 eV lower.", "At a charge of +1 the defect was also relaxed from this hybrid's state at a charge of 0, with a further hole put on another P nearby, which gave no clearly lower state with that hole trapped.", "With r²SCAN, VASP also relaxed the states that are stable or nearly so in a larger supercell, of 128 atoms whose images lie 15.4 Å apart, and corrected them likewise. That changed their energies by +0.01 eV at +2, +0.08 eV at 0, +0.10 eV at −1 and −0.04 eV at −2. HSE06 wasn't run in that cell, and its energies at those charges are given the same changes. A still larger cell might move a level by up to as much again, either way. Any other charge takes the change of the nearest one that was repeated without a trapped carrier. Where its own hole is spread and not trapped, that state takes the change of the one without it.", "As the Fermi level rises through the gap, the defect's charge seems to go from +1 to 0, then −1, then −2. (+1/0) isn't settled, and came out 0.09 eV above the valence-band top and 2.17 eV below the conduction-band bottom. (0/−1) lies 0.51 eV above the valence-band top and 1.75 eV below the conduction-band bottom. (−1/−2) lies 0.98 eV above the valence-band top and 1.28 eV below the conduction-band bottom.", "Counting from the valence-band top, the study from r²SCAN's energies, in the same gap, has (0/−1) unsettled at 0.32 eV; (−1/−2) at 1.14 eV. That study's energy at a charge of −1 isn't plain r²SCAN's, whose self-interaction tends to spread a carrier. The trapped hole's energy is taken from its orbital, as calculated in the same structure without that carrier.", "At a charge of −2, it has 4 P at 2.39 to 2.42 Å, where Ga had 4 P at 2.36 Å. At a charge of −1, with one unpaired electron and 61% of the atoms' spin on two P and one Ag, it has 4 P at 2.40 to 2.44 Å, where Ga had 4 P at 2.36 Å. At a charge of 0, with two unpaired electrons and 60% of the atoms' spin on three P and one Ag, it has 4 P at 2.41 to 2.48 Å, where Ga had 4 P at 2.36 Å. At a charge of +1, with one unpaired electron and 60% of the atoms' spin on one Ag and three P, it has 4 P at 2.41 to 2.47 Å, where Ga had 4 P at 2.36 Å.", "The defect's own relaxation in HSE06 gained 0.01 eV at +2, 0.01 eV at +1, 0.01 eV at 0, 0.00 eV at −1 and 0.00 eV at −2. At a charge of +1 a carrier has a wide orbital, which in so small a cell gains up to 0.12 eV too much by exchange with itself, so it may be bound that much less. With self-interaction taken out, the study in r²SCAN traps a hole 1.14 eV from the valence-band top, at a charge of −1. Methods can differ by half an eV or more on such a carrier, even on one structure.", "At a charge of −1 the defect can capture an electron from the conduction-band bottom, which frees 1.28 eV. The atoms then move, by 1.3 amu^½ Å in mass-weighted distance, and give 0.15 eV to phonons, so the emission peaks at 1.13 eV. That relaxation includes its change of +0.01 eV from the first supercell to the larger one in r²SCAN, since that cell changed the two charges' energies unequally. Of the first supercell's 0.14 eV, 0.05 eV is the correction for the cell's size, mostly for the ions' polarisation beyond it. The motion and its forces are only those within the cell. By the forces that set off that motion, the phonons' mean energy is 32 meV, and so the Huang–Rhys factor is 4.8. That makes the band 0.16 eV wide at half its height in the cold, and 0.22 eV at 300 K. The two states' parabolas cross 2.1 eV up, which is the classical barrier to capture without light. Any error in HSE06's gap passes into these energies. Stiff modes rule the phonons' mean energy, so the Huang–Rhys factor is a lower bound. This isn't the light of a transition within Ag's own d or f shells, which wasn't calculated. This hybrid's light, as it's calculated here, wasn't checked against measurement.", "Where Ag has a partly filled d or f shell, its levels are less sure, since its starting structures and spins come from semilocal functionals, and a hybrid too can misplace such a shell.", "The search can miss holes that are trapped on separate anions, and the hybrid was given a further start for them only where its notes say so, on one choice of atoms. So a state with several holes may lie lower than any here, by some tenths of an eV or more, which would move or add levels on the valence band's side.", "A further hole began with its spin parallel to the others. "], "on DD-RSH-CAM": ["Our DFT code then relaxed the perfect cell and seven of the defect's structures in DD-RSH-CAM, on the same lattice. The perfect cell's atoms hardly moved. The valence-band top is the perfect cell's highest level, moved by DD-RSH-CAM's step from its k-point to the true top, and the gap of 2.3 eV is DD-RSH-CAM's by our DFT code. DD-RSH-CAM's share of exact exchange falls from 100% at short range to 11% at long range, which is the inverse of the crystal's electronic permittivity, and is half way between at 0.4 Å.", "At each structure's end our DFT code searched for a lower electronic state, with the net spin free. The atoms were held in that search, so it can miss a state that is lower only once they have moved. At a charge of +1 it found a state 0.15 eV lower, with a net moment of 1.0 μB, which isn't counted, since a carrier is in a band or a wide orbital there, which gains too much by exchange with itself in so small a cell.", "At a charge of +1 the defect was also relaxed from this hybrid's state at a charge of 0, with a further hole put on another P nearby, which gave the state that counts, whose gain on relaxing is from there. It takes the larger supercell's change at 0, whatever is said of its own charge.", "With r²SCAN, VASP also relaxed the states that are stable or nearly so in a larger supercell, of 128 atoms whose images lie 15.4 Å apart, and corrected them likewise. That changed their energies by +0.01 eV at +2, +0.08 eV at 0, +0.10 eV at −1 and −0.04 eV at −2. DD-RSH-CAM wasn't run in that cell, and its energies at those charges are given the same changes. A still larger cell might move a level by up to as much again, either way. Any other charge takes the change of the nearest one that was repeated without a trapped carrier. Where its own hole is spread and not trapped, that state takes the change of the one without it.", "As the Fermi level rises through the gap, the defect's charge goes from 0 to −1, then −2. (0/−1) lies 0.60 eV above the valence-band top and 1.72 eV below the conduction-band bottom. (−1/−2) lies 1.05 eV above the valence-band top and 1.26 eV below the conduction-band bottom. No positive state was found to be stable in the gap (though the crossing (+2/0) lies only 0.04 eV inside the valence band).", "Counting from the valence-band top, the study from r²SCAN's energies, in HSE06's gap of 2.3 eV, has (0/−1) unsettled at 0.32 eV; (−1/−2) at 1.14 eV. That puts (−1/−2) 1.12 eV below HSE06's conduction-band bottom. That study's energy at a charge of −1 isn't plain r²SCAN's, whose self-interaction tends to spread a carrier. The trapped hole's energy is taken from its orbital, as calculated in the same structure without that carrier.", "At a charge of −2, it has 4 P at 2.39 to 2.42 Å, where Ga had 4 P at 2.36 Å. At a charge of −1, with one unpaired electron and 61% of the atoms' spin on two P and one Ag, it has 4 P at 2.41 to 2.44 Å, where Ga had 4 P at 2.36 Å. At a charge of 0, with two unpaired electrons and 59% of the atoms' spin on three P and one Ag, it has 4 P at 2.41 to 2.48 Å, where Ga had 4 P at 2.36 Å.", "The defect's own relaxation in DD-RSH-CAM gained 0.02 eV at +2, 0.66 eV at +1, 0.01 eV at 0, 0.00 eV at −1 and 0.00 eV at −2. With self-interaction taken out, the study in r²SCAN traps a hole 1.14 eV from the valence-band top, at a charge of −1. Methods can differ by half an eV or more on such a carrier, even on one structure.", "At a charge of −1 the defect can capture an electron from the conduction-band bottom, which frees 1.26 eV. The atoms then move, by 1.5 amu^½ Å in mass-weighted distance, and give 0.16 eV to phonons, so the emission peaks at 1.10 eV. That relaxation includes its change of +0.01 eV from the first supercell to the larger one in r²SCAN, since that cell changed the two charges' energies unequally. Of the first supercell's 0.15 eV, 0.04 eV is the correction for the cell's size, mostly for the ions' polarisation beyond it. The motion and its forces are only those within the cell. By the forces that set off that motion, the phonons' mean energy is 31 meV, and so the Huang–Rhys factor is 5.2. That makes the band 0.17 eV wide at half its height in the cold, and 0.23 eV at 300 K. The two states' parabolas cross 1.9 eV up, which is the classical barrier to capture without light. Any error in DD-RSH-CAM's gap passes into these energies. Stiff modes rule the phonons' mean energy, so the Huang–Rhys factor is a lower bound. This isn't the light of a transition within Ag's own d or f shells, which wasn't calculated. This hybrid's light, as it's calculated here, wasn't checked against measurement.", "Where Ag has a partly filled d or f shell, its levels are less sure, since its starting structures and spins come from semilocal functionals, and a hybrid too can misplace such a shell.", "These further numbers aren't settled. Another state at a charge of +1 isn't counted, since a carrier has a wide orbital, which in so small a cell gains too much by exchange with itself. If it is counted, then by DD-RSH-CAM's own states, at +2, +1, 0, −1 and −2, (+1/0) lies 0.17 eV above the valence-band top. The energy of so spread a hole depends on the cell. At its one k-point, the perfect crystal's highest filled level lies 0.17 eV below the valence-band top, and the hole gains up to 0.19 eV by exchange with itself.", "The search can miss holes that are trapped on separate anions, and the hybrid was given a further start for them only where its notes say so, on one choice of atoms. So a state with several holes may lie lower than any here, by some tenths of an eV or more, which would move or add levels on the valence band's side.", "A further hole began with its spin parallel to the others. "]}, "run_times": ["HSE06 single point, with a search for lower states, in our DFT code (54 atoms): 12 s on one H200.", "HSE06 relaxation, with a search for lower states, in our DFT code (54 atoms): 12 s on one H200.", "HSE06 band edges of the host in our DFT code (2 atoms): 6 s on 16 vCPUs (AMD EPYC).", "HSE06 relaxation, with a search for lower states, in our DFT code, 7 runs (54 atoms): 358 to 1,061 s each on 8 vCPUs (Intel Xeon).", "DD-RSH-CAM single point, with a search for lower states, in our DFT code (54 atoms): 23 s on one H200.", "DD-RSH-CAM relaxation, with a search for lower states, in our DFT code (54 atoms): 14 s on one H100.", "DD-RSH-CAM band edges of the host in our DFT code (2 atoms): 7 s on 16 vCPUs (AMD EPYC).", "DD-RSH-CAM relaxation, with a search for lower states, in our DFT code, 7 runs (54 atoms): 435 to 2,010 s each on 8 vCPUs (AMD EPYC, Intel Xeon).", "HSE06 single point, with a search for lower states, in our DFT code (54 atoms): 64 s on 8 vCPUs (AMD EPYC).", "DD-RSH-CAM single point, with a search for lower states, in our DFT code (54 atoms): 206 s on 8 vCPUs (Intel Xeon).", "HSE06 single point of a reference in our DFT code, 2 runs (1 to 4 atoms): 9 to 31 s each on 8 vCPUs (AMD EPYC).", "r²SCAN single point, with a search for lower states, in our DFT code, 4 runs (54 atoms): 48 to 252 s each on 8 vCPUs (AMD EPYC, Intel Xeon).", "r²SCAN single point of a reference in our DFT code, 2 runs (1 to 4 atoms): 3 to 5 s each on 8 vCPUs (AMD EPYC)."]}